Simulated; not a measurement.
{"formula": "Sc2(SeO3)3", "space_group": "P6_3/m", "property": "point defect", "of": {"defect": "N on O's site", "site": ["O", "6h", 0.1275, 0.509, 0.25]}, "method": {"name": "r²SCAN supercell at one k-point, searched from several starting structures in PBEsol, corrected for its size, and set against HSE06's band edges", "program": "VASP 6.6.1, with our DFT code for the band edges and the permittivity, and pydefect 0.10.1 for the correction", "known_error": "Twenty-four acceptors' levels were 0.26 eV from measured ones on average, and mostly too deep; formation energies were 0.5 eV off for Schottky and Frenkel pairs, nearly all in halides, and a like calculation of neutral oxygen vacancies was 0.8 eV off."}, "notes": ["N₂ and O₂ are taken as no richer than at 1000 K and 1 bar, and all else is at 0 K.", "The remaining notes are on the crystal's structure and ground state.", "The gap in r²SCAN is typically 20 to 30% too narrow, by our tests."], "caution": "Some of these results are doubtful; see the notes after them.", "values": {"host_band_gap_eV": 5.71, "stable_charges": [1, 0, -1], "transition_levels": [{"charges": "+1/0", "above_valence_band_eV": 0.84, "below_conduction_band_eV": 4.87}, {"charges": "0/-1", "above_valence_band_eV": 2.46, "below_conduction_band_eV": 3.25}], "formation_energy_with_fermi_level_at_valence_band_top_eV": {"+1": 3.46, "0": 4.31, "-1": 6.77}, "formation_energy_with_fermi_level_in_mid_gap_eV": 3.91, "growth_for_these_energies": {"favours_the_defect": "most", "chemical_potentials_from_elements_at_0_K_eV": {"N": -1.03, "O": -1.28}, "in_equilibrium_with": ["N₂ gas at 1000 K and 1 bar", "elemental Se", "solid Sc₂O₂(SeO₃) from OQMD"]}, "unpaired_electrons": {"+1": 0, "0": 1, "-1": 0}, "capture_of_a_carrier": {"charge_before": 0, "captures": "electron", "zero_phonon_line_eV": 3.25, "relaxation_energy_eV": 0.98, "mean_phonon_energy_meV": 64, "huang_rhys_factor": 15.2, "classical_barrier_to_nonradiative_capture_eV": 1.33, "emission_peak_if_radiative_eV": 2.28, "emission_width_at_300_K_eV": 0.64}}, "structure": {"cell": {"a": 8.187, "c": 7.671}, "sites": [["Sc", "4f", "1/3", "2/3", 0.0449], ["Se", "6h", 0.3018, 0.0319, 0.25], ["O", "6h", 0.1275, 0.509, 0.25], ["O", "12i", 0.1678, 0.7489, 0.5783]], "relaxed_in": "r²SCAN", "starting_structure": "a measured one from the Crystallography Open Database"}, "ground_state": {"method": "r²SCAN", "program": "our DFT code", "energy_above_hull_meV_per_atom": 0, "magnetic_order": "none"}, "notes_on_the_results": {"notes": ["Charges from +1 to −1 were calculated, in a supercell of 84 atoms whose images lie 11.2 Å apart. There, at one mean-value k-point, away from Γ, VASP relaxed ten defect structures with PBEsol, and then, with r²SCAN, the best at each charge that the defect held. A relaxation stops, often at its first step in the second functional, once it is predicted to gain under 4 meV more in the first or 8 meV in the second, and that gain is counted. One that runs out of steps may have up to 50 meV left. The size correction (after Kumagai and Oba) uses a static permittivity of 7.5 to 9.1 by axis. Of two sites it is on the one that is lowest at a charge of −1, by 0.14 eV in PBEsol. Its other charges were started only there, and on another site its levels may differ.", "Aligned by the mean electrostatic potential, HSE06's valence-band top lies 0.63 eV below r²SCAN's, and its conduction-band bottom 0.58 eV above r²SCAN's, whose gap is 4.50 eV with the supercell's settings. Unless it is said below, a deep level stays put while those edges move, so its depth changes by that edge's shift.", "At a charge of −1, it has 1 Se at 1.70 Å and 2 Sc at 2.11 Å, where O had 1 Se at 1.73 Å and 2 Sc at 2.19 Å. At a charge of 0, with one unpaired electron and 76% of the atoms' spin on one N, it has 1 Se at 1.75 Å and 2 Sc at 2.26 Å, where O had 1 Se at 1.73 Å and 2 Sc at 2.19 Å. At a charge of +1, it has 1 Se at 1.62 Å and 2 Sc at 2.30 Å, where O had 1 Se at 1.73 Å and 2 Sc at 2.19 Å, and one Se atom has moved 0.7 Å off its site.", "At a charge of 0 the defect can capture an electron from the conduction-band bottom, which frees 3.25 eV. The atoms then move, by 2.4 amu^½ Å in mass-weighted distance, and give 0.98 eV to phonons, so the emission peaks at 2.28 eV. Of that relaxation, 0.33 eV is the correction for the cell's size, mostly for the ions' polarisation beyond it. The motion and its forces are only those within the cell. By the forces that set off that motion, the phonons' mean energy is 64 meV, and so the Huang–Rhys factor is 15. That makes the band 0.59 eV wide at half its height in the cold, and 0.64 eV at 300 K. The two states' parabolas cross 1.3 eV up, which is the classical barrier to capture without light. Any error in HSE06's gap passes into these energies. Stiff modes rule the phonons' mean energy, so the Huang–Rhys factor is a lower bound. The electron is taken from its band's edge, though by this method it first traps itself in this crystal, by 0.52 eV, which would lower the zero-phonon line by as much. In our tests in GaN, this method's emission peaks were 0.15 to 0.9 eV too low.", "By this method, the last hole at a charge of +1 is bound hardly more deeply, if at all, than one that traps itself in the perfect crystal, which gains 0.82 eV with its self-interaction avoided. So it may belong or pass to the host, and that charge may not be stable. Only the nearest neighbours are listed, so longer bonds may be left out. HSE06 often makes so wide a gap too narrow, by a few tenths of an eV or, in the widest, by over 2 eV, so levels may lie further from one edge or both than is given, and one just inside the true gap may be missed. The edges' error also passes into the formation energies of charged states, and of those with a shallow or localised carrier."]}, "run_times": {"this_property": ["Our DFT code, r²SCAN single point (28 atoms, 3×3×3 k-mesh): 9 s on 4 vCPUs (Intel Xeon 6975P-C).", "Our DFT code, HSE06 single point with band energies (28 atoms, 3×3×3 k-mesh, bands at 1 k-point): 2.0 min on 16 vCPUs (Intel Xeon).", "Our DFT code, r²SCAN single point with band energies (28 atoms, 4×4×4 k-mesh, bands at 4 k-points): 30 s on 4 vCPUs (Intel Xeon).", "Our DFT code, r²SCAN DFPT Γ-point phonons, permittivity and Born charges with their ground state (28 atoms, 3×3×3 k-mesh, further k-points of its own for the field's response): 78 s on 16 vCPUs (AMD EPYC).", "pydefect, finite-size charge corrections, 11 runs: 2 to 3 s each on 4 vCPUs (AMD EPYC), summing to 25 s.", "Its runs, timed or not, include those on the perfect crystal, and any on an element, but not those behind its hull of competing phases."]}}